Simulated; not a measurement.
{"formula": "MnFe2O4", "space_group": "Fd-3m", "property": "the elastic constants, and the bulk, shear and Young's moduli, in a hybrid", "method": {"name": "small strains in a hybrid, starting from the crystal as relaxed in r²SCANh", "program": "dft", "run_in": "r²SCANh", "as_run": ["The DFT code strained the relaxed crystal in r²SCANh. Its stresses aren't corrected for its coarse k-mesh, since r²SCAN may not hold this insulator's state."], "in_general": "The crystal is strained slightly along each independent direction, in the hybrid that relaxed it and its own magnetic order. Each cell's atoms are relaxed on a coarse k-mesh, and r²SCAN's change of stress on a fine one corrects for that, except in a magnetic or correlated insulator, or where a strain nearly closes r²SCAN's gap. The moduli are Hill's means at 0 K. The DFT code relaxes the crystal and each strained cell's atoms, and gives the stresses. Our own scripts combine them and fit the constants.", "caveats": ["It is calculated as a normal spinel, with all the Mn on the tetrahedral sites. Real samples are partly inverted."]}, "notes": ["The DFT code strained the relaxed crystal in r²SCANh. Its stresses aren't corrected for its coarse k-mesh, since r²SCAN may not hold this insulator's state."], "values": {"bulk_modulus_in_GPa": 179, "shear_modulus_in_GPa": 67, "Young's_modulus_in_GPa": 178}, "structure": {"origin_choice": 2, "cell": {"a": 8.478}, "sites": [["Mn", "8a", 0.125, 0.125, 0.125], ["Fe", "16d", 0.5, 0.5, 0.5], ["O", "32e", 0.2608, 0.2608, 0.2608]], "relaxed_in": "r²SCANh", "starting_structure": "a measured one from the Crystallography Open Database"}, "notes_on_the_results": {"notes": ["Elastic constants in GPa (atoms relaxed under strains of about 1%): C₁₁ = 237, C₁₂ = 149, C₄₄ = 87.9.", "A polycrystal, by Hill's mean: bulk modulus 179 GPa, shear modulus 66.6 GPa, Young's modulus 178 GPa, Poisson's ratio 0.33."]}, "run_times": {"this_calculation": ["r²SCANh relaxation in a fixed cell for the elastic constants, 3 runs (14 atoms, 5×5×5 k-mesh, spin-polarised): from 1.9 min (1 step) to 14 min (5 steps) on 16 vCPUs, summing to 26 min."]}}